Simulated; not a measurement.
{"formula": "RbNp2F8", "space_group": "C2/m", "property": "Mössbauer parameters", "of": {"nucleus": "237Np"}, "method": {"name": "r²SCAN", "program": "dft", "known_error": "In our tests its isomer shifts missed 6 measured ones by 6 mm/s on average, of a range of 92."}, "notes": ["The parameters are for atoms at rest. They are calculated with harder PAW data than usual. Velocities are for the γ ray of 59.54 keV. They are calculated without the U, on the structure and in the magnetic order that r²SCAN+U gave. The coupling is eQVzz, for the ground level's tabulated quadrupole moment Q of +3886 mb (Stone, IAEA, INDC(NDS)-0833, 2021).", "The isomer shift is against NpAl₂, from the density at the nucleus by a straight line that is fitted to the measured shifts of 6 sites. So few sites, of which only one is in a metal, make the known error itself unsure. The one of Np(VI) was missed by 16 mm/s when it was left out of the fit. We haven't compared this nucleus's calculated couplings with measured ones.", "Spin–orbit coupling is left out, which can move the gradients at and beside Np. In our tests it moved some heavy elements' by next to nothing, and Bi's in Bi₂Se₃ by over half.", "The gradients are those of the magnetic state, whose order, uneven filling of the orbitals or slight distortion can give a site a gradient or an asymmetry that the structure's symmetry forbids.", "The remaining notes are on the crystal's structure and ground state.", "The ground state's moments on neptunium are the spins alone, without the orbital moments that spin–orbit coupling brings. The real moments on neptunium, and their order, may be quite different, or they may vanish.", "r²SCAN+U can choose the wrong magnetic order, or give one to a crystal that really has none."], "caution": "The crystal's structure or ground state is in some doubt; see the notes after the results.", "structure": {"cell": {"a": 7.193, "b": 11.012, "c": 4.457, "beta": 99.35}, "sites": [["Rb", "2a", 0, 0, 0], ["Np", "4h", 0, 0.3236, 0.5], ["F", "4g", 0, 0.2632, 0], ["F", "4i", 0.3991, 0, 0.2338], ["F", "8j", 0.1908, 0.146, 0.5704]], "relaxed_in": "r²SCAN+U (U = 1 eV on Np)", "starting_structure": "a calculated one from the Alexandria database"}, "values": {"sites": {"Np": {"isomer_shift_mm_per_s": 15, "quadrupole_coupling_mm_per_s": null}}}, "ground_state": {"method": "r²SCAN+U", "program": "dft", "energy_above_hull_meV_per_atom": 10, "magnetic_order": "antiferromagnetic", "kind_of_order_is_decided_in_this_method": false}, "notes_on_the_results": {"notes": ["At Np the calculation gives a quadrupole coupling eQVzz of +39.69 mm/s, from Vzz = +20.3 at 44° to its shortest bond (to F) and η = 0.23, with Vzz in 10²¹ V/m².", "No quadrupole coupling is given as a value, since the f shell may be partly filled, and this calculation can't be relied on for which of its orbitals are filled.", "No hyperfine field is given, since at Np it usually comes mostly from the 5f electrons' orbital moment, which needs spin–orbit coupling.", "The remaining notes are on the crystal's structure and ground state.", "The magnetic order is undecided, since the lowest states are too close to rank with confidence.", "An order of the f orbitals strains the crystal by up to 0.9% and shifts atoms by up to 0.07 Å, which is averaged out in the structure that is given.", "The electrons with a U may settle in several states, and this is the lowest that a search found in this cell."]}, "run_times": {"this_property": ["r²SCAN single point, 2 runs (22 atoms, spin-polarised): 63 s (36 k-points) and 2.0 min (288 k-points) on 16 vCPUs.", "r²SCAN single point with electric field gradients (22 atoms, 560 k-points, spin-polarised, 800 eV cutoff): 14 min on 32 vCPUs (Intel Xeon).", "r²SCAN single point with electric field gradients (22 atoms, 288 k-points, spin-polarised, 800 eV cutoff): 4.9 min on 16 vCPUs (AMD EPYC).", "Together these used 9.3 vCPU-hours."]}}